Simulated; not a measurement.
{"formula": "Ca2V2O7", "space_group": "P-1", "property": "a calculation that gave no result", "of": {"calculation": "a core-hole calculation", "settings": {"element": "V", "functional": "hse06"}}, "method": {"name": "a core-hole calculation in HSE06, for the crystal as relaxed in r²SCAN", "program": "dft"}, "notes": ["The remaining notes are on the crystal's structure and ground state.", "In our tests on thirteen oxides of pentavalent V, the gap in r²SCAN was from 13% narrower than the measured one to 30% wider, and more often wider."], "structure": {"cell": {"a": 6.662, "b": 6.943, "c": 7.023, "alpha": 85.81, "beta": 63.82, "gamma": 82.68}, "sites": [["Ca", "2i", 0.2361, 0.4482, 0.2375], ["Ca", "2i", 0.244, 0.841, 0.8292], ["V", "2i", 0.2246, 0.9493, 0.3447], ["V", "2i", 0.3021, 0.3334, 0.7338], ["O", "2i", 0.0384, 0.9044, 0.6299], ["O", "2i", 0.1403, 0.1807, 0.9213], ["O", "2i", 0.1555, 0.4464, 0.6037], ["O", "2i", 0.2546, 0.7862, 0.1711], ["O", "2i", 0.3643, 0.5061, 0.8604], ["O", "2i", 0.3885, 0.1295, 0.238], ["O", "2i", 0.4524, 0.8, 0.4364]], "relaxed_in": "r²SCAN", "starting_structure": "a calculated one from the Materials Project"}, "ground_state": {"method": "r²SCAN", "program": "dft", "energy_above_hull_meV_per_atom": 0, "magnetic_order": "none"}, "notes_on_the_results": {"notes": ["The DFT code gave no binding energy, since with the hole the supercell's moments or occupations changed by more than it allows for a hole."]}, "run_times": {"this_calculation": ["HSE06 single point (22 atoms, 32 k-points): 34 s on 16 vCPUs (AMD EPYC).", "r²SCAN DFPT permittivity and Born charges with their ground state (22 atoms, 36 k-points, further k-points of its own for the field's response): 14 s on 16 vCPUs (AMD EPYC).", "pydefect, image-charge correction: 1 s on 4 vCPUs (Intel Xeon).", "HSE06 ΔSCF core-level binding energy from a ground state and a spin-polarised core-hole run, with its final state rejected (88 atoms, 8 k-points): 1.7 h on 32 vCPUs (Intel Xeon).", "Together these used 54 vCPU-hours."]}}